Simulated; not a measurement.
{"formula": "CaPbMnCl6", "space_group": "P-31c", "property": "lattice thermal conductivity", "of": {"temperature_K": 300}, "method": {"name": "the phonons' Boltzmann equation with three-phonon, four-phonon and isotope scattering but none by spins, and wave-like tunnelling between branches, on forces from r²SCAN+U+rVV10", "program": "The DFT code, phono3py 4.13 and FourPhonon 1.3, with our own scripts for the force constants", "known_error": "In our test of r²SCAN near 300 K on 7 crystals with such strongly damped phonons, it was typically a factor of 1.4 from the measured value, and mostly too low. None of those was a metal or a magnet, or held hydrogen."}, "notes": ["The crystal is taken as perfectly ordered, and any mixing of its elements on one kind of site, as in a solid solution, would usually lower the conductivity, and greatly if their masses differ widely.", "The conductivity is a mean over directions, for the perfect lattice as it is at 0 K, whether or not that survives to this temperature.", "The force constants were fitted to the forces in 78 randomly displaced supercells, with Born charges found by perturbation theory with PBEsol+U, on the crystal as relaxed in that, with a U of 3.9 eV on Mn.", "The forces are those of the antiferromagnetic state that was calculated, at 0 K. Heat that the spins carry is left out, and so is their scattering of phonons. That scattering would lower the lattice's part, above all where the spins are disordered. In our test at 300 K, MnF₂, MnO and MnTe, and NiO and Fe₂O₃ with a U, came out at 0.7 to 1.4 times their measured conductivities, but Cr₂O₃ at 3.4 times.", "The strongest bonds set the cubic forces' share, which says little of a loosely held atom.", "The carriers' medians are weighted by the heat that each mode carries, and that of the free path needn't be the product of the other two. These medians follow whichever modes still carry the heat, so more scattering can raise them.", "Branches are counted from the lowest at each wavevector.", "The phonons' mesh has 405 wavevectors, and a listed mode's share of the heat is that of all its equivalent wavevectors together. The modes nearest Γ also stand for the longer waves that the mesh misses, so their shares, and those of the lowest frequencies, depend on the mesh. The four-phonon rates are sampled at random, so the lifetime and share of a mode that is scattered mostly that way can be far off.", "Tunnelling between branches is in the conductivity, and is left out of the shares of the heat and of the medians.", "The heat capacity and the diffusivity too are the vibrations' alone.", "Wavevectors q are in the reciprocal axes of the conventional cell.", "The vibrations are calculated without spin–orbit coupling, which can shift them with such heavy atoms.", "The remaining notes are on the crystal's structure and ground state.", "In our tests on five chlorides and bromides, the gap in r²SCAN with a U was up to 1.5 eV too narrow.", "With spin–orbit coupling a gap in r²SCAN+U+rVV10 is usually too narrow, so it needn't be nearer the real one than the gap without.", "r²SCAN+U+rVV10 can choose the wrong magnetic order, or give one to a crystal that really has none."], "caution": "Some of these results are doubtful; see the notes after them.", "values": {"conductivity_W_per_m_K": 0.88, "conductivity_by_axis_W_per_m_K": {"a": 0.88, "b": 0.88, "c": 0.86}, "isotopically_pure_conductivity_W_per_m_K": 0.88, "conductivity_in_100_nm_grains_W_per_m_K": 0.78, "conductivity_by_axis_within_one_100_nm_grain_W_per_m_K": {"a": 0.78, "b": 0.78, "c": 0.76}, "frequency_below_which_heat_is_carried_in_100_nm_grains_cm-1": {"50%": 31, "90%": 155}, "percent_of_heat_by_the_lowest_three_branches_in_100_nm_grains": 57, "lattice_thermal_diffusivity_mm2_per_s": 0.6, "isochoric_heat_capacity_MJ_per_m3_K": 1.46, "heat_carriers": {"median_free_path_nm": 9.7, "median_speed_km_per_s": 1.6, "median_lifetime_ps": 5.8, "percent_of_heat_capacity_that_carries_half_the_heat": 0.86}, "frequency_below_which_heat_is_carried_cm-1": {"50%": 27, "90%": 137}, "percent_of_heat_by_frequency_cm-1": {"0 to 25": 44, "25 to 50": 31, "50 to 75": 7, "75 to 100": 4, "100 to 125": 3, "125 to 150": 3, "150 to 175": 1, "175 to 200": 2, "200 to 225": 2, "over 225": 4}, "percent_of_heat_by_branch": {"1": 21, "2": 26, "3": 16, "4": 3, "5": 4, "6": 2, "7 to 54": 27}, "modes_that_carry_the_most_heat": [{"branch": 3, "at": "q = (1/9, 0, 0)", "equivalent_wavevectors": 6, "frequency_cm-1": 25, "speed_km_per_s": 3.7, "lifetime_ps": 14, "percent_of_heat": 7.9}, {"branch": 2, "at": "q = (1/9, 0, 1/5)", "equivalent_wavevectors": 12, "frequency_cm-1": 16, "speed_km_per_s": 2.4, "lifetime_ps": 18, "percent_of_heat": 7.1}, {"branch": 1, "at": "q = (1/9, 0, 1/5)", "equivalent_wavevectors": 12, "frequency_cm-1": 13, "speed_km_per_s": 1.8, "lifetime_ps": 26, "percent_of_heat": 5.9}, {"branch": 2, "at": "q = (1/9, 0, 0)", "equivalent_wavevectors": 6, "frequency_cm-1": 15, "speed_km_per_s": 2.2, "lifetime_ps": 22, "percent_of_heat": 4.3}, {"branch": 2, "at": "q = (1/9, 0, 2/5)", "equivalent_wavevectors": 12, "frequency_cm-1": 26, "speed_km_per_s": 2.3, "lifetime_ps": 9.3, "percent_of_heat": 2.7}, {"branch": 1, "at": "q = (1/9, 0, 0)", "equivalent_wavevectors": 6, "frequency_cm-1": 10, "speed_km_per_s": 1.4, "lifetime_ps": 26, "percent_of_heat": 2.2}, {"branch": 2, "at": "q = (0, 0, 1/5)", "equivalent_wavevectors": 2, "frequency_cm-1": 12, "speed_km_per_s": 2.2, "lifetime_ps": 33, "percent_of_heat": 2.0}, {"branch": 1, "at": "q = (0, 0, 1/5)", "equivalent_wavevectors": 2, "frequency_cm-1": 12, "speed_km_per_s": 2.2, "lifetime_ps": 33, "percent_of_heat": 2.0}], "heat_capacity_weighted_anharmonic_linewidth_percent_of_frequency": 6.9, "cubic_forces_at_classical_thermal_displacements_percent_of_harmonic": 28, "four_phonon_percent_of_heat_carrying_phonons_scattering": 19, "tunnelling_percent_of_conductivity": 35}, "structure": {"cell": {"a": 6.768, "c": 12.244}, "sites": [["Ca", "2c", "1/3", "2/3", 0.25], ["Pb", "2b", 0, 0, 0], ["Mn", "2d", "2/3", "1/3", 0.25], ["Cl", "12i", 0.0201, 0.3663, 0.6305]], "relaxed_in": "r²SCAN+U+rVV10 (U = 1.7 eV on Mn)", "starting_structure": "a calculated one from the Alexandria database"}, "ground_state": {"method": "r²SCAN+U+rVV10", "program": "dft", "energy_above_hull_meV_per_atom": 30, "magnetic_order": "antiferromagnetic"}, "notes_on_the_results": {"notes": ["The conductivity would be 17% higher without four-phonon scattering, and unchanged in the relaxation-time approximation.", "Our own correction for the longest sound waves, which phono3py's mesh samples poorly, gives 9% of the conductivity.", "The grains' walls are taken to scatter every phonon. The conductivity in grains includes 0.31 W/(m K) of tunnelling, which was calculated again with the walls' scattering added to the modes' widths. The values by axis within one grain include tunnelling.", "Tunnelling isn't calculated again for the mean values without four-phonon scattering and with one isotope of each element, but is held at 0.31 W/(m K).", "By the fitted force constants, the lowest optical mode at Γ is 27 cm⁻¹, with 67% of its kinetic energy on Cl and 29% on Pb; and the lowest mode of the waves that double the cell, at M, is 20 cm⁻¹, moving the atoms mostly perpendicular to c, with 55% of its kinetic energy on Pb, 31% on Cl and 11% on Ca. Under 40 cm⁻¹ the fit can be off by tens of cm⁻¹, and can hide a weak instability. A mode can be low because its atoms are heavy, so these shares needn't show which atom is held most loosely.", "At 300 K its phonons are strongly damped. Heat then also shifts their frequencies, which is left out, and can change the value by a third or more.", "A separate calculation of its harmonic spectrum, by frozen waves, found no imaginary mode at its own wavevectors."]}, "run_times": {"this_property": ["Drawing of randomly displaced supercells: 1 s on 4 vCPUs (AMD EPYC).", "r²SCAN+U+rVV10 single point, 82 runs (spin-polarised): from 5 s (54 atoms, 1 k-point) to 61 s (72 atoms, 2 k-points) on 16 vCPUs, summing to 34 min.", "PBEsol+U single point, 2 runs (18 atoms, spin-polarised): 18 s (32 k-points) and 48 s (108 k-points) on 4 vCPUs (Intel Xeon).", "PBEsol+U relaxation (18 atoms, 32 k-points, spin-polarised, 5 steps): 17 s on 16 vCPUs (Intel Xeon).", "PBEsol+U single point with band energies, 2 runs (18 atoms, 108 k-points, spin-polarised): 20 s (bands at 13 k-points) and 26 s (bands at 25 k-points) on 16 vCPUs (Intel Xeon).", "PBEsol+U DFPT permittivity and Born charges with their ground state (18 atoms, 32 k-points, further k-points of its own for the field's response, spin-polarised): 21 s on 16 vCPUs (AMD EPYC).", "phono3py and FourPhonon, phonon Boltzmann transport with three-phonon scattering and randomly sampled four-phonon processes, after a fit of force constants to given forces (18 atoms, 405 three-phonon q-points): 4.2 min on 16 vCPUs (AMD EPYC).", "Together these used 11 vCPU-hours."]}}